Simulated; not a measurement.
{"formula": "ZrNiSn", "space_group": "F-43m", "property": "relaxed structure and ground state", "method": {"name": "PBE0", "program": "dft", "in_general": "The crystal is relaxed with density functional theory in a plane-wave PAW code, using PBE0, a hybrid functional with a quarter of exact exchange, with spin. DFT starts from a learned potential's guess (PET-MAD or PET-OMat) where that lies near the starting structure, and from the starting structure too where the guess goes far. A few collinear magnetic orders are tried wherever a moment survives, and the relaxation keeps the starting symmetry unless such an order lowers it. All this is at 0 K, for perfectly ordered crystals, without zero-point energy, spin–orbit coupling, a Hubbard U or long-range dispersion forces. Here r²SCAN relaxes each crystal first and searches its magnetic orders. PBE0 then relaxes it again on a coarser k-mesh, and its energy is corrected to the usual mesh by the change that r²SCAN shows between the two. In HSE06, where we tested it, that leaves an error of about 2 meV per atom in an insulator, and up to 20 in a metal. Where both functionals give a crystal no moments and a gap of over 0.15 eV, and r²SCAN shows that the coarser mesh displaces its structure, that is corrected in the same way.", "caveats": ["Elemental Ni's magnetic order and energy are in doubt, since its d orbitals have several states. In our tests in HSE06, a ferromagnet of lower symmetry lay 0.05 eV per atom below the cubic one that was compared."]}, "notes": ["Elemental Ni's magnetic order and energy are in doubt, since its d orbitals have several states. In our tests in HSE06, a ferromagnet of lower symmetry lay 0.05 eV per atom below the cubic one that was compared."], "values": {"volume_Å3_per_atom": 18.86, "density_g_per_cm3": 7.88, "formation_energy_eV_per_atom": -0.815, "band_gap_eV": 1.2, "least_direct_gap_eV": 1.84, "magnetic_order": "none"}, "structure": {"cell": {"a": 6.094}, "sites": [["Zr", "4a", 0, 0, 0], ["Ni", "4c", 0.25, 0.25, 0.25], ["Sn", "4b", 0.5, 0.5, 0.5]], "relaxed_in": "PBE0", "starting_structure": "a calculated one from the Materials Project", "before_relaxation": {"space_group": "F-43m", "cell": {"a": 6.115}, "sites": [["Zr", "4a", 0, 0, 0], ["Ni", "4c", 0.25, 0.25, 0.25], ["Sn", "4b", 0.5, 0.5, 0.5]]}}, "notes_on_the_results": {"notes": ["Relaxed ZrNiSn: space group F-43m, 3 atoms in the primitive cell, 18.86 Å³ per atom, 7.88 g/cm³", "Neighbours: Zr has 4 Ni at 2.64 Å and 6 Sn at 3.05 Å. Ni has 4 Zr at 2.64 Å and 4 Sn at 2.64 Å. Sn has 4 Ni at 2.64 Å and 6 Zr at 3.05 Å.", "Formation energy: −0.815 eV per atom, from hcp Zr (space group P6_3/mmc), fcc Ni (space group Fm-3m, antiferromagnetic in the lowest state that our search found in PBE0, unlike the real metal) and grey Sn (space group Fd-3m).", "Magnetism: no moments. No lower state with moments came from a search in r²SCAN, or from a start with high spins in PBE0.", "r²SCAN had relaxed the crystal to 19.05 Å³ per atom.", "Band gap (PBE0): 1.20 eV, indirect, from Γ to X. The least direct gap is 1.84 eV, at X. On this structure r²SCAN's gap is 0.62 eV, and its least direct gap is 1.16 eV."]}, "run_times": {"this_calculation": ["r²SCAN single point, 5 runs (3 atoms): from 3 s (5×5×5 k-mesh) to 11 s (6×6×6 k-mesh, spin-polarised) on 4 vCPUs, summing to 28 s.", "r²SCAN relaxation (3 atoms, 7×7×7 k-mesh, 4 steps): 12 s on 4 vCPUs (Intel Xeon).", "PBE0 single point, 4 runs (3 atoms): from 6 s (5×5×5 k-mesh) to 18 s (5×5×5 k-mesh, spin-polarised) on 16 vCPUs (AMD EPYC), summing to 48 s.", "PBE0 relaxation (3 atoms, 5×5×5 k-mesh, 4 steps): 26 s on 16 vCPUs (AMD EPYC).", "r²SCAN single point with band energies, 2 runs (3 atoms, 7×7×7 k-mesh): 5 s (bands at 6 k-points) and 9 s (bands at 83 k-points) on 4 vCPUs (AMD EPYC).", "PBE0 single point with band energies (3 atoms, 7×7×7 k-mesh, bands at 2 k-points): 31 s on 16 vCPUs (AMD EPYC).", "Together these used 32 vCPU-minutes."]}}